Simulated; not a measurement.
{"formula": "LaIr2Zn2B", "space_group": "P4/mmm", "property": "optical response and colour of a metal", "method": {"name": "r²SCAN", "program": "dft", "known_error": "In our tests on 21 metals, its reflectance near 633 nm missed the measured one by 4 percentage points in the median, but by 19 to 28 in copper, TiN and AuAl₂, and in an earlier test by 38 in VN."}, "notes": ["The spectrum is that of independent particles, without local fields or spin–orbit coupling. The free electrons' damping isn't calculated, but taken as 0.1 eV. The transitions between bands are smeared by 0.1 eV, and their lifetimes, which would smooth peaks and dips, are left out.", "A reflectance is a flat surface's at normal incidence, and the colour is that of its mirror reflection in daylight. They and ε are means over polarisations. The film is free-standing and has that mean ε, and the sunlight is AM1.5G. The sphere is far smaller than the wavelength, and a value for a range is a mean over photon energy. The dip is the lowest clear local minimum from 390 to 750 nm, and its place is only rough.", "r²SCAN misplaces the f levels of La, so the transitions from or to them are unreliable.", "The lowest plasmon is taken as the first energy at which ε₁ rises through zero with an ε₂ under 2, or under 5 if that zero is sharp. The strongest peak of energy loss can lie far higher. Over 8 eV ε₁ often grazes zero, so the plasmon can be many eV wide, and another zero could have counted. Its energy hasn't been tested against measurement."], "structure": {"cell": {"a": 4.146, "c": 5.736}, "sites": [["La", "1a", 0, 0, 0], ["Ir", "2e", 0, 0.5, 0.5], ["Zn", "2h", 0.5, 0.5, 0.2209], ["B", "1b", 0, 0, 0.5]], "relaxed_in": "r²SCAN", "starting_structure": "a calculated one from the Alexandria database"}, "values": {"unscreened_plasma_energy_of_free_electrons_eV": 2.78, "least_unscreened_plasma_energy_over_polarisations_eV": 2.66, "polarisation_of_plasmon_and_onset": "along c", "lowest_plasmon_eV": 14.26, "interband_onset_eV": null, "reflectance_percent": {"450 nm": 45, "550 nm": 42, "633 nm": 46, "650 nm": 46}, "permittivity_at_633_nm": {"ε1": 4.9, "ε2": 15}, "dip_in_reflectance": {"wavelength_nm": 740, "reflectance_percent": 41}, "interband_ε2": {"0.5 eV": 39, "0.75 eV": 37, "1 eV": 24, "1.25 eV": 28, "1.5 eV": 16, "2 eV": 15, "3 eV": 13, "5 eV": 8.1}, "colour_CIELAB": {"L*": 72, "a*": 3, "b*": -1, "C*": 3}, "sunlight_absorbed_by_an_opaque_piece_percent": 51, "daylight_through_a_10_nm_film_percent": 31, "width_of_hyperbolic_range_eV": 0.0, "absorption_of_a_small_sphere_in_water_um2_per_um3": {"400 to 700 nm": 13, "700 to 1350 nm": 6.5}, "mean_interband_ε2_from_800_to_2500_nm": 29}, "ground_state": {"method": "r²SCAN", "program": "dft", "energy_above_hull_meV_per_atom": 23, "magnetic_order": "none"}, "notes_on_the_results": {"notes": ["The free electrons' plasma energy is 2.78 eV (2.7 across c and 3.0 along c). The plasmon is given for light polarised along c, where the crystal conducts best. That polarisation's ε₁ first rises through zero at 0.90 eV, but with an ε₂ of 21 that is too damped to count as a plasmon. The lowest zero that is sharp, or has little loss, is the plasmon at 14.26 eV.", "Up to 8 eV, the mean ε₂ of the transitions between bands has a local peak of 44 at 0.6 eV. For light polarised along c, the ε₂ of the transitions between bands is already over 1 at 0.3 eV, the lowest energy that is looked at, so no onset is given. A clear window, in which it stays under 1 just above the plasmon, is looked for only where the plasmon lies under 5 eV.", "At 633 nm, by axis, ε is 2.3 + 17i across c and 10 + 11i along c. Depending on the polarisation, it reflects 49% across c and 38% along c, a contrast of 11 points.", "Between 0.5 and 5 eV, a small sphere of it in water absorbs with its most prominent peak at 1.59 eV, where its cross-section for each volume is 10 μm² per μm³ and ε is 2.1 + 11i for the polarisation that absorbs most. By 5 eV that cross-section has risen further, to 58. The sphere's plasmon needs ε₁ near −3.5 and a small ε₂.", "From 4.81 eV to 6.22 eV, ε₁ is negative for one polarisation and positive for another, and that is the widest of several such stretches. But to count as hyperbolic it has to be larger in size than ε₂ in both, and no such range is 0.05 eV wide. Within that stretch it comes nearest at 5.53 eV, where ε is 1.3 + 6.2i across c and −1.1 + 5.3i along c."]}, "run_times": {"this_property": ["r²SCAN single point with independent-particle optics (6 atoms, 640 k-points, 320-point k-mesh for the optics, 89 bands, k·p interpolation between the k-points): 48 s on 4 vCPUs (AMD EPYC)."]}}